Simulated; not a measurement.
{"formula": "NpBr4F", "space_group": "I4/m", "property": "Bader charges", "method": {"name": "r²SCAN+rVV10, with Bader's analysis of the density", "program": "our DFT code", "known_error": "In our tests on over 100 crystals, our DFT code's and VASP's mean charges of an element differed by 0.01 e in the median, and by about 0.3 e at most, in perchlorates, where our DFT code's match a calculation with all the electrons."}, "notes": ["A Bader charge is not an oxidation state: in a salt it's usually smaller, and in an alloy it also counts how the atoms share the space.", "Our own script averages the atoms' charges, and gives any maximum of the density on a bond between two like atoms of a non-metal or metalloid to those atoms.", "The values leave out spin–orbit coupling.", "The remaining notes are on the crystal's structure and ground state.", "A partly filled 5f shell has several states in r²SCAN, and a calculation can end in one that is up to 0.1 eV per atom above the lowest, with another gap and another ranking of the magnetic orders.", "The ground state's moments on neptunium are the spins alone, without the orbital moments that spin–orbit coupling brings. The real moments on neptunium, and their order, may be quite different, or they may vanish.", "r²SCAN puts the filled 5f levels of neptunium too high and the empty ones too low, so the real gap may be much wider than r²SCAN's, as it was by 1.5 to 2 eV in our tests of three dioxides.", "r²SCAN+rVV10 can choose the wrong magnetic order, or give one to a crystal that really has none."], "caution": "The crystal's structure or ground state is in some doubt; see the notes after the results.", "structure": {"cell": {"a": 9.21, "c": 4.462}, "sites": [["Np", "2a", 0, 0, 0], ["Br", "8h", 0.0749, 0.2755, 0], ["F", "2b", 0, 0, 0.5]], "relaxed_in": "r²SCAN+rVV10", "starting_structure": "a calculated one from the Alexandria database"}, "values": {"mean_charges_e": {"Np": 2.32, "Br": -0.4, "F": -0.73}, "mean_basin_volumes_Å3": {"Np": 17.8, "Br": 38.8, "F": 16.1}}, "ground_state": {"method": "r²SCAN+rVV10", "program": "our DFT code", "energy_above_hull_meV_per_atom": 63, "magnetic_order": "ferromagnetic", "kind_of_order_is_decided_in_this_method": false}, "notes_on_the_results": {"notes": ["The remaining notes are on the crystal's structure and ground state.", "The magnetic order is undecided, since an order that lay near or below parallel spins in rougher runs has no final run on this structure.", "A distortion to a lower symmetry shifts atoms by up to 0.02 Å, which is averaged out in the structure that is given."]}, "run_times": {"this_property": ["Our DFT code, r²SCAN+rVV10 single point with Bader charges (12 atoms, 112 k-points, spin-polarised): 75 s on 16 vCPUs (AMD EPYC)."]}}